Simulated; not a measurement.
{"formula": "TlSrI3", "space_group": "Cmcm", "property": "band gap", "method": {"name": "HSE06, without phonons or spin–orbit coupling, but for the values that name the coupling", "program": "dft", "known_error": "In our tests on ten halides of Tl or Pb, HSE06 without spin–orbit coupling missed the measured gap by 0.3 eV on average, either way."}, "notes": ["HSE06's band edges were sought on its k-mesh, at points where the ground state's bands lie at or near their edges, and where its own levels pointed to a narrower gap. So a place that symmetry doesn't fix is usually taken from those bands, and is only rough.", "The change that spin–orbit coupling makes to the gap is from HSE06 made self-consistent with it.", "In our tests on five halides of Tl or Pb, HSE06's gap with the coupling was 0.4 to 1.0 eV narrower than the measured one.", "Coordinates of k are in the reciprocal axes of the conventional cell."], "caution": "The crystal's structure or ground state is in some doubt; see the notes after the results.", "structure": {"cell": {"a": 4.698, "b": 15.104, "c": 11.87}, "sites": [["Tl", "4c", 0, 0.2494, 0.25], ["Sr", "4a", 0, 0, 0], ["I", "4c", 0, 0.9158, 0.25], ["I", "8f", 0, 0.3569, 0.5603]], "relaxed_in": "r²SCAN+rVV10", "starting_structure": "a calculated one, made by putting other elements into a structure from the Materials Project or the Crystallography Open Database and relaxing it with the learned potential PET-OMat"}, "values": {"band_gap_eV": 4.13, "gap_type": "indirect", "valence_top_at": "near k = (0, 0.15, 0.41)", "conduction_bottom_at": "zone-boundary point k = (0, 1, 0)", "least_direct_gap_eV": 4.29, "least_direct_gap_at": "near k = (0, 0.82, 0)", "band_gap_with_spin_orbit_eV": 3.69, "least_direct_gap_with_spin_orbit_eV": 3.83}, "ground_state": {"method": "r²SCAN+rVV10", "program": "dft", "energy_above_hull_meV_per_atom": 11, "band_gap_eV": 3.68, "band_gap_with_spin_orbit_eV": 3.24, "magnetic_order": "none"}, "notes_on_the_results": {"notes": ["The remaining notes are on the crystal's structure and ground state.", "Learned potentials relaxed some other structures of this formula and put them higher, and DFT didn't calculate them, so one may still be lower."]}, "run_times": {"this_property": ["HSE06 single point with band energies, 2 runs (10 atoms, 12 k-points): 22 s (bands at 3 k-points) and 28 s (bands at 6 k-points) on 16 vCPUs (Intel Xeon).", "HSE06+SOC single point with band energies (10 atoms, 12 k-points, bands at 3 k-points): 95 s on 32 vCPUs (Intel Xeon).", "Together these used 64 vCPU-minutes."]}}